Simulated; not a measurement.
{"formula": "ErCoC2", "space_group": "Amm2", "property": "electron–phonon coupling and superconductivity", "method": {"name": "Harmonic phonons and their coupling to the electrons by linear response in r²SCAN, without spin–orbit coupling, and then the isotropic Eliashberg equations, with an assumed μ* of 0.13, the conventional value (arXiv:cond-mat/9604124), which we take at the phonons' root mean square energy", "program": "our DFT code", "known_error": "In our tests on 39 superconductors it gave 0.3 to 5.5 times the measured transition temperature, and typically 1.3 times, on 20 its λ was typically 1.5 times the value inferred from experiment, and a few metals that hardly superconduct, or don't, got transitions of up to 12 K, but no crystal in those tests has 4f moments."}, "notes": ["The mesh of phonons stands for a supercell 11 Å wide. The electrons' smearing of 0.4 eV, with which the phonons were calculated, can hide a weak charge-density wave. For the sums over the Fermi surface, the phonons and their coupling were interpolated onto a much denser mesh.", "The 4f moments of Er, which would break the pairs and could remove any transition, are left out.", "A transition temperature of zero means that none was found down to 0.1 K.", "The remaining notes are on the crystal's structure and ground state.", "Er is calculated as trivalent, with its 4f electrons held in the core, so their moment and levels are left out. Its PAW file is pslibrary's, regenerated with an added f projector that was set by agreement with VASP."], "caution": "Some of these results are doubtful; see the notes after them.", "structure": {"cell": {"a": 3.499, "b": 4.456, "c": 5.933}, "sites": [["Er", "2a", 0, 0, 0], ["Co", "2b", 0.5, 0, 0.3842], ["C", "4e", 0.5, 0.1544, 0.693]], "relaxed_in": "r²SCAN", "starting_structure": "a calculated one from the Materials Project"}, "values": {"electron_phonon_coupling_lambda": 0.28, "lambda_by_the_element_that_moves": {"Er": 0.06, "Co": 0.11, "C": 0.11}, "three_lowest_branches_share_of_lambda_percent": 20, "most_strongly_coupled_share_of_the_zone_that_gives_half_of_lambda_percent": 23, "superconducting_temperature_without_4f_moments_K": 0.0, "superconducting_temperature_at_other_mu_star_without_4f_moments_K": {"0.10": 0, "0.16": 0}, "superconducting_temperature_anisotropic_without_4f_moments_K": 0.0, "sommerfeld_coefficient_with_phonon_enhancement_mJ_per_K2_per_mol_of_formula_units": 4.4, "states_of_both_spins_at_fermi_level_per_eV_per_atom": 0.36, "plasma_energy_eV": 2.3, "root_mean_square_fermi_speed_1e6_m_per_s": 0.25, "coupling_weighted_logarithmic_mean_phonon_energy_meV": 33, "coupling_weighted_root_mean_square_phonon_energy_meV": 47, "lambda_times_mean_square_phonon_energy_meV2": 620, "phonon_energy_below_which_half_of_lambda_lies_meV": 33, "highest_phonon_energy_meV": 170}, "ground_state": {"method": "r²SCAN", "program": "our DFT code", "energy_above_hull_meV_per_atom": 0, "magnetic_order_without_4f_moments": "none"}, "notes_on_the_results": {"notes": ["With an eighth of the points on the mesh for the Fermi surface, λ comes out within 1%. The full mesh's density of states is within 3% of the converged one. The phonons' own mesh wasn't refined. At q = (0, 0, 1), q = (0, 0.5, 0.5), q = (0.5, 0, 1) and q = (0.5, 0.5, 0.5) in the reciprocal axes of the cell that is given, where a distortion would double the primitive cell, the phonons are merely interpolated, so an instability there could be missed."]}, "run_times": {"this_property": ["Our DFT code, r²SCAN single point (4 atoms, 180 k-points): 5 s on 4 vCPUs (Intel Xeon).", "Our DFT code, r²SCAN relaxation (4 atoms, 900 k-points, 4 steps): 24 s on 4 vCPUs (Intel Xeon).", "Our DFT code, r²SCAN relaxation (4 atoms, 4,500 k-points, 3 steps): 7 s on 16 vCPUs (AMD EPYC).", "Our DFT code, r²SCAN DFPT electron–phonon coupling with its ground state, Boltzmann resistivity and Eliashberg equations (4 atoms, 972 k-points, 36-point q-mesh, 18,432-point fine k- and q-mesh): 14 min on 60 vCPUs (Intel Xeon).", "Together these used 14 vCPU-hours."]}}